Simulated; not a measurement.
{"formula": "MgS", "space_group": "Fm-3m", "property": "point defect", "of": {"defect": "Dy on Mg's site"}, "method": {"name": "r²SCAN supercell at one k-point, searched from several starting structures in PBEsol, corrected for its size, and set against HSE06's band edges, with the 4f electrons of Dy held in the core, as many as Dy³⁺ has", "program": "VASP 6.6.1, with our DFT code for the band edges and the permittivity, and pydefect 0.10.1 for the correction", "known_error": "This sort of defect wasn't checked systematically, but donors' levels deeper than 0.1 eV were 0.4 eV from measured ones on average, and anion vacancies' 0.6 eV; any level at which the 4f shell of Dy gains or loses an electron is missing, and so is any charge that needs one; formation energies were 0.5 eV off for Schottky and Frenkel pairs, nearly all in halides, and a like calculation of neutral oxygen vacancies was 0.8 eV off."}, "notes": ["Charges from +1 to −1 were calculated, in a supercell of 54 atoms whose images lie 11.0 Å apart. There, at one mean-value k-point, away from Γ, VASP relaxed seven defect structures with PBEsol, and then, with r²SCAN, the best at each charge that the defect held. A relaxation stops, often at its first step in the second functional, once it is predicted to gain under 4 meV more in the first or 8 meV in the second, and that gain is counted. One that runs out of steps may have up to 50 meV left. The size correction (after Kumagai and Oba) uses a static permittivity of 14.5.", "Aligned by the mean electrostatic potential, HSE06's valence-band top lies 0.43 eV below r²SCAN's, and its conduction-band bottom 0.06 eV below r²SCAN's, whose gap is 3.43 eV with the supercell's settings. Unless it is said below, a deep level stays put while those edges move, so its depth changes by that edge's shift.", "The 4f electrons of Dy are held in the core, so any band edge, level or trapping that they would bring is left out.", "The remaining notes are on the crystal's structure and ground state.", "The gap in r²SCAN is typically 20 to 30% too narrow, by our tests."], "caution": "Some of these results are doubtful; see the notes after them.", "structure": {"cell": {"a": 5.204}, "sites": [["Mg", "4a", 0, 0, 0], ["S", "4b", 0.5, 0.5, 0.5]], "relaxed_in": "r²SCAN", "starting_structure": "a measured one from the Crystallography Open Database"}, "values": {"host_band_gap_eV": 3.81, "stable_charges": [1, 0], "further_charges_may_be_stable": true, "transition_levels": [{"charges": "+1/0", "above_valence_band_eV": 3.58, "below_conduction_band_eV": 0.22, "kind": "electron localised at the defect"}], "formation_energy_with_fermi_level_at_valence_band_top_eV": {"+1": -2.46, "0": 1.12}, "formation_energy_with_fermi_level_in_mid_gap_eV": -0.56, "growth_for_these_energies": {"favours_the_defect": "most", "chemical_potentials_from_elements_at_0_K_eV": {"Dy": -1.22, "Mg": 0.0}, "in_equilibrium_with": ["elemental Mg", "solid Dy₇S₈ (structure by analogy)"]}, "unpaired_electrons_outside_4f_shells": {"+1": 0, "0": 1}, "capture_of_a_carrier": {"charge_before": 0, "captures": "hole", "zero_phonon_line_eV": 3.58, "relaxation_energy_eV": 0.42, "mean_phonon_energy_meV": 42, "huang_rhys_factor": 9.9, "classical_barrier_to_nonradiative_capture_eV": 5.99, "emission_peak_if_radiative_eV": 3.17, "emission_width_at_300_K_eV": 0.38}}, "ground_state": {"method": "r²SCAN", "program": "our DFT code", "energy_above_hull_meV_per_atom": 0, "magnetic_order": "none"}, "notes_on_the_results": {"notes": ["At the level (+1/0) the electron is localised on a single Dy (one with 6 S neighbours). Its energy is taken from the orbital that it fills, in the distorted cell with that orbital empty, since r²SCAN would spread it out, and moves with the conduction-band bottom from r²SCAN to HSE06. It isn't known whether the defect can turn negative, since no starting structure put a second electron into the first one's distortion.", "At a charge of +1, it has 6 S at 2.67 Å, where Mg had 6 S at 2.60 Å. At a charge of 0 the defect has the localised electron. 79% of its orbital is on one Dy. The Dy's 6 bonds to S, of 2.67 Å, lengthen by between 0.01 and 0.04 Å. Farther out, two Mg at 3.73 Å move most, by 0.08 Å inwards.", "At a charge of 0 the defect can capture a hole from the valence-band top, which frees 3.58 eV. The atoms then move, by 1.0 amu^½ Å in mass-weighted distance, and give 0.42 eV to phonons, so the emission peaks at 3.17 eV. Of that relaxation, 0.26 eV is the correction for the cell's size, mostly for the ions' polarisation beyond it. The motion and its forces are only those within the cell. By the forces that set off that motion, the phonons' mean energy is 42 meV, and so the Huang–Rhys factor is 9.9. That makes the band 0.31 eV wide at half its height in the cold, and 0.38 eV at 300 K. The two states' parabolas cross 6.0 eV up, which is the classical barrier to capture without light. Any error in HSE06's gap passes into these energies. Stiff modes rule the phonons' mean energy, so the Huang–Rhys factor is a lower bound. This isn't the light of a transition within Dy's own d or f shells, which wasn't calculated. In our tests in GaN, this method's emission peaks were 0.15 to 0.9 eV too low.", "With the Fermi level less than 2.46 eV above the valence-band top its energy is below zero, so it would form until it had pushed the Fermi level back.", "Only the nearest neighbours are listed, so longer bonds may be left out. HSE06 often makes so wide a gap too narrow, by a few tenths of an eV or, in the widest, by over 2 eV, so levels may lie further from one edge or both than is given, and one just inside the true gap may be missed. The edges' error also passes into the formation energies of charged states, and of those with a shallow or localised carrier.", "The remaining notes are on the crystal's structure and ground state.", "Learned potentials relaxed some other structures of this formula and put them higher, and DFT didn't calculate them, so one may still be lower."]}, "run_times": {"this_property": ["Our DFT code, r²SCAN single point (2 atoms, 6×6×6 k-mesh): 3 s on 4 vCPUs (Intel Xeon).", "Our DFT code, HSE06 single point with band energies (2 atoms, 5×5×5 k-mesh, bands at 3 k-points): 2 s on 16 vCPUs (AMD EPYC 9R45).", "Our DFT code, r²SCAN single point with band energies (2 atoms, 8×8×8 k-mesh, bands at 4 k-points): 6 s on 4 vCPUs (Intel Xeon).", "Our DFT code, r²SCAN DFPT Γ-point phonons, permittivity and Born charges with their ground state (2 atoms, 6×6×6 k-mesh, 6×6×6 k-mesh for the density and further k-points of its own for the field's response): 13 s on 4 vCPUs (Intel Xeon).", "pydefect, finite-size charge corrections, 11 runs: 1 to 3 s each on 4 vCPUs (AMD EPYC), summing to 23 s.", "Its runs, timed or not, include those on the perfect crystal, and any on an element, but not those behind its hull of competing phases."]}}